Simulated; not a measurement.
{"formula": "Ti2CS", "space_group": "P6_3/mmc", "property": "relaxed structure and ground state", "method": {"name": "PBE+D3", "program": "dft", "in_general": "The crystal is relaxed with density functional theory in a plane-wave PAW code, using PBE+D3, with spin. That is PBE, a GGA functional, with the D3(BJ) correction for dispersion forces. DFT starts from a learned potential's guess (PET-MAD or PET-OMat) where that lies near the starting structure, and from the starting structure too where the guess goes far. A few collinear magnetic orders are tried wherever a moment survives, and the relaxation keeps the starting symmetry unless such an order lowers it. All this is at 0 K, for perfectly ordered crystals, without zero-point energy, spin–orbit coupling or a Hubbard U."}, "structure": {"cell": {"a": 3.163, "c": 11.133}, "sites": [["Ti", "4f", "1/3", "2/3", 0.5998], ["C", "2a", 0, 0, 0], ["S", "2c", "1/3", "2/3", 0.25]], "relaxed_in": "PBE+D3", "starting_structure": "a measured one from the Crystallography Open Database", "before_relaxation": {"space_group": "P6_3/mmc", "cell": {"a": 3.21, "c": 11.2}, "sites": [["Ti", "4f", "1/3", "2/3", 0.599], ["C", "2a", 0, 0, 0], ["S", "2c", "1/3", "2/3", 0.25]]}}, "values": {"volume_Å3_per_atom": 12.06, "density_g_per_cm3": 4.81, "formation_energy_eV_per_atom": -1.378, "band_gap_eV": 0.0, "magnetic_order": "none"}, "measured": ["Measured at an unlisted temperature: a = 3.210 Å and c = 11.200 Å (Wyckoff, Crystal Structures, volume 1, 1963; COD 9008971). The relaxed volume is 3.5% smaller. In the measured cell, the relaxed fractional coordinates put every atom within 0.01 Å of its measured place."], "notes_on_the_results": {"notes": ["Relaxed Ti₂CS: space group P6_3/mmc, 8 atoms in the primitive cell, 12.06 Å³ per atom, 4.81 g/cm³", "Neighbours: Ti has 3 C at 2.14 Å, 3 S at 2.48 Å and 10 Ti (3 at 2.88, 6 at 3.16 and 1 at 3.34 Å) [TiC₃S₃ octahedron, angles 79 to 95°]. C has 6 Ti at 2.14 Å. S has 6 Ti at 2.48 Å.", "Formation energy: −1.378 eV per atom, from ω-Ti (space group P6/mmm; PBE+D3 puts this form 15 meV per atom lower than hcp Ti), graphite (space group P6_3/mmc) and orthorhombic S₈ (space group Fddd).", "Magnetism: no moments. No lower state came from starting with parallel spins.", "Band gap (PBE+D3): none, so it is a metal. Its electrons could fill whole bands, but these overlap the next by at least 0.98 eV. The density of states at the Fermi level, averaged over about 0.1 eV, is 0.23 per eV per atom."]}, "run_times": {"this_calculation": ["PBE+D3 single point, 5 runs (8 atoms): from 3 s (484 k-points, light settings) to 12 s (484 k-points, spin-polarised, light settings) on 4 vCPUs (Intel Xeon), summing to 32 s.", "PBE+D3 relaxation (8 atoms, 576 k-points, 5 steps): 22 s on 4 vCPUs (Intel Xeon).", "PBE+D3 single point with band energies (8 atoms, 588 k-points, bands at 204 k-points): 11 s on 4 vCPUs (Intel Xeon).", "s-dftd3, D3 dispersion energies at several volumes (8 atoms): 1 s on 4 vCPUs (Intel Xeon).", "Together these used 4.4 vCPU-minutes."]}}